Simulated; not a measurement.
{"formula": "LuNi5", "space_group": "P6/mmm", "property": "magnetic ground state among collinear orders", "method": {"name": "r²SCAN", "program": "dft", "known_error": "On metals of V to Ni other than oxides and halides in our tests, it told rightly whether a magnet has a net moment or is an antiferromagnet in 82 of 96, made strong magnets' net moments 14% too large on average, and gave moments to 13 of 22 that have no magnetic order. Its competing phases and elements may have used one too. Put on one zero, their energies agreed within 0.13 meV per atom in nine of ten, but about one magnetic run in fifty ended in another state."}, "notes": ["The moments are spins alone, and a site's is that within a sphere whose radius is about 0.4 of its atom's shortest bond.", "A label such as Ni1 counts that element's sites, in the structure's order.", "Moments that are too large can reverse the polarisation's sign, as they do in iron.", "In our tests r²SCAN made most magnetic metals' net moments too large, a few by over half. A weak moment can be several times too large, and even a large one may not be real."], "caution": "Some of these results are doubtful; see the notes after them.", "structure": {"cell": {"a": 4.784, "c": 3.908}, "sites": [["Lu", "1a", 0, 0, 0], ["Ni", "2c", "1/3", "2/3", 0], ["Ni", "3g", 0.5, 0, 0.5]], "relaxed_in": "r²SCAN", "starting_structure": "a measured one from the Crystallography Open Database"}, "values": {"magnetic_order": "ferromagnetic", "kind_of_order_is_decided_in_this_method": true, "net_moment_μB_per_formula_unit": 1.96, "magnetisation_T": 0.29, "site_moments_μB": {"Lu": -0.06, "Ni1": 0.4, "Ni2": 0.52}, "spin_polarisation_at_fermi_level_percent": -52, "list_of_orders": [{"order": "parallel spins", "energy_meV_per_magnetic_atom": 0}, {"order": "spins opposed in 1/3 of the Ni1–Ni1 pairs at 2.76 Å and none of the Ni2–Ni2 pairs at 3.91 Å (0.3 μB on only 4/5 of the Ni)", "energy_meV_per_magnetic_atom": 24}, {"order": "spins opposed in all of the Ni2–Ni2 pairs at 3.91 Å (0.2 μB on only 3/5 of the Ni)", "energy_meV_per_magnetic_atom": 26}]}, "measured": ["Measurements find no magnetic order (an enhanced Pauli paramagnet; quoted by Hen et al., arXiv:1407.6825, 2014)."], "ground_state": {"method": "r²SCAN", "program": "dft", "energy_above_hull_meV_per_atom": 0}, "notes_on_the_results": {"notes": ["By their coarse meshes of k-points, the list's energies can be several meV off.", "The polarisation is averaged over about 0.1 eV, and is negative since it favours the minority spin.", "This is the lowest state found from 11 collinear starts. The list's distances and energies, per Ni, are from rougher runs with fewer k-points, on the structure relaxed from parallel spins. With the full k-points, and relaxed only where that promised a gain, the best other state lies 26 meV per Ni higher. The list leaves out the state without moments, which lies at +27."]}}